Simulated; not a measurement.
{"formula": "La4NiAl", "space_group": "P2_1/m", "property": "Bader charges", "method": {"name": "r²SCAN, with Bader's analysis of the density", "program": "our DFT code", "known_error": "In our tests on over 100 crystals, our DFT code's and VASP's mean charges of an element differed by 0.01 e in the median, and by about 0.3 e at most, in perchlorates, where our DFT code's match a calculation with all the electrons."}, "notes": ["Sites are numbered by element in the order of the structure's list, and are given only where an element's atoms differ by 0.05 e or more.", "A Bader charge is not an oxidation state: in a salt it's usually smaller, and in an alloy it also counts how the atoms share the space.", "Our own script averages the atoms' charges, and gives any maximum of the density on a bond between two like atoms of a non-metal or metalloid to those atoms.", "Electrons between the atoms, as in an electride, count as an atom's unless the density has a maximum there."], "caution": "The crystal's structure or ground state is in some doubt; see the notes after the results.", "values": {"mean_charges_e": {"La": 0.8, "Ni": -1.6, "Al": -1.59}, "charges_of_unlike_sites_e": {"La1": 0.74, "La2": 0.82, "La3": 0.81}, "mean_basin_volumes_Å3": {"La": 28.0, "Ni": 25.3, "Al": 36.7}}, "structure": {"cell": {"a": 5.739, "b": 7.179, "c": 8.65, "beta": 102.47}, "sites": [["La", "2e", 0.1135, 0.25, 0.0361], ["La", "2e", 0.7863, 0.25, 0.6068], ["La", "4f", 0.3608, 0.5095, 0.7598], ["Ni", "2e", 0.6423, 0.25, 0.9514], ["Al", "2e", 0.2229, 0.25, 0.4144]], "relaxed_in": "r²SCAN", "starting_structure": "a calculated one from the Alexandria database"}, "ground_state": {"method": "r²SCAN", "program": "our DFT code", "energy_above_hull_meV_per_atom": 58, "magnetic_order": "ferromagnetic", "kind_of_order_is_decided_in_this_method": false}, "notes_on_the_results": {"notes": ["The remaining notes are on the crystal's structure and ground state.", "The magnetic order is undecided, since a rougher run with opposed spins, which are slight within the atomic spheres, ended near or below parallel spins and wasn't followed up. DFT often gives a metal weak moments that the real one lacks, so this one's may not be real."]}, "run_times": {"this_property": ["Our DFT code, r²SCAN single point with Bader charges (12 atoms, 270 k-points, spin-polarised): 90 s on 16 vCPUs (AMD EPYC)."]}}